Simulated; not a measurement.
{"formula": "ScPd4Sb", "space_group": "C2/m", "property": "relaxed structure and formation energy", "method": {"name": "r²SCAN", "program": "dft", "known_error": "On alloys and other crystals with few anions or none in our tests, it missed measured formation enthalpies by 0.05 eV per atom and volumes by 1.5% on average. Its competing phases and elements may have used any of our builds. Put on one zero, their energies agreed within 0.13 meV per atom in nine of ten, but about one magnetic run in fifty ended in another state."}, "notes": ["The values with spin–orbit coupling rest on a further run, with no atom moved. All the others leave it out.", "The hull is built from a list of measured and predicted phases of these elements, in the same method. Most of those were relaxed by a learned potential and then loosely by DFT, which in a few left the potential's cell as it was.", "In our tests the cohesive energies of 22 transition metals missed by 0.4 eV per atom on average, and a compound carries its elements' errors in proportion.", "The states at the Fermi level are averaged over about 0.1 eV.", "A label such as Pd1 counts that element's sites, in the structure's order.", "The formation energy is relative to hcp Sc (ferromagnetic in r²SCAN, unlike the real metal; the moments lower that metal by about 40 meV per Sc atom), fcc Pd (ferromagnetic in r²SCAN, unlike the real metal; the moments lower that metal by about 10 meV per Pd atom) and rhombohedral Sb.", "Our list of phases has no other structure of this formula, so none was compared."], "structure": {"cell": {"a": 4.755, "b": 8.845, "c": 4.779, "beta": 99.11}, "sites": [["Sc", "2a", 0, 0, 0], ["Pd", "4g", 0, 0.3378, 0], ["Pd", "4h", 0, 0.1633, 0.5], ["Sb", "2d", 0, 0.5, 0.5]], "relaxed_in": "r²SCAN", "before_relaxation": {"source": "a calculated one from the Alexandria database", "space_group": "C2/m", "cell": {"a": 4.79, "b": 8.921, "c": 4.819, "beta": 98.99}, "sites": [["Sc", "2a", 0, 0, 0], ["Pd", "4g", 0, 0.3378, 0], ["Pd", "4h", 0, 0.1626, 0.5], ["Sb", "2d", 0, 0.5, 0.5]]}}, "values": {"formation_energy_eV_per_atom": -0.696, "energy_above_hull_meV_per_atom": 71, "cohesive_energy_eV_per_atom": 4.52, "band_gap_eV": 0.0, "states_at_fermi_level_per_eV_per_atom": 0.37, "unenhanced_sommerfeld_coefficient_mJ_per_K2_per_mol_of_atoms": 0.88, "density_g_per_cm3": 9.91, "volume_Å3_per_atom": 16.54, "magnetic_order": "none", "formation_energy_with_spin_orbit_eV_per_atom": -0.688, "band_gap_with_spin_orbit_eV": 0.0, "states_at_fermi_level_with_spin_orbit_per_eV_per_atom": 0.38, "dimensions_of_bonding": 3, "is_polar": false, "nearest_neighbours_Å": {"Pd–Sb": 2.78, "Sc–Pd": 2.78}, "neighbours": {"Sc": "10 Pd (4 at 2.78, 4 at 2.79 and 2 at 2.99 Å) and 2 Sb at 3.09 Å [cuboctahedron]", "Pd1": "3 Sc (2 at 2.78 and 1 at 2.99 Å), 2 Sb at 2.79 Å and 7 Pd (4 at 2.84, 1 at 2.87 and 2 at 3.09 Å) [cuboctahedron]", "Pd2": "3 Sb (2 at 2.78 and 1 at 2.98 Å), 2 Sc at 2.79 Å and 7 Pd at 2.83 to 3.09 Å [cuboctahedron]", "Sb": "10 Pd (4 at 2.78, 4 at 2.79 and 2 at 2.98 Å) and 2 Sc at 3.09 Å [cuboctahedron]"}, "lowest_mixture_of_other_formulas": [{"formula": "ScPd5Sb", "space_group": "P4/mmm", "share_of_atoms": 0.875, "formation_energy_eV_per_atom": -0.713, "structure_is_from": "OQMD"}, {"formula": "ScPdSb", "space_group": "F-43m", "share_of_atoms": 0.125, "formation_energy_eV_per_atom": -1.141, "structure_is_from": "the Materials Project"}], "energy_above_that_mixture_meV_per_atom": 71}, "notes_on_the_results": {"notes": ["DFT reaches this structure both by itself and after a learned potential has taken the relaxation's first steps. No distortion of lower symmetry was looked for, except any that an order of spins or orbitals brings, so the crystal may be unstable against one.", "No lower state came from starting with parallel or opposed spins."]}, "run_times": {"relaxation_and_ground_state": ["The learned potential PET-MAD, first guess at the structure, which DFT may not use (6 atoms): 13 s on 4 vCPUs (AMD EPYC).", "r²SCAN single point, 8 runs (6 atoms): from 9 s (360 k-points, light settings) to 24 s (972 k-points) on 4 vCPUs (AMD EPYC), summing to 1.8 min.", "r²SCAN single point, 5 runs (12 atoms, 180 k-points, spin-polarised, light settings): 11 to 18 s each on 16 vCPUs (AMD EPYC), summing to 69 s.", "r²SCAN relaxation, 2 runs (6 atoms): 12 s (384 k-points, 8 steps) and 12 s (432 k-points, 4 steps) on 16 vCPUs (AMD EPYC).", "r²SCAN relaxation (6 atoms, 160 k-points, 4 steps): 10 s on 4 vCPUs (AMD EPYC).", "r²SCAN single point with band energies (6 atoms, 8×8×8 k-mesh, bands at 611 k-points): 7 s on 16 vCPUs (AMD EPYC).", "r²SCAN single point with density of states (6 atoms, 192 k-points, 1,536-point k-mesh for the density of states): 8 s on 16 vCPUs (AMD EPYC).", "r²SCAN+SOC single point with density of states (6 atoms, 192 k-points, 1,536-point k-mesh for the density of states): 26 s on 16 vCPUs (AMD EPYC).", "Together these used 45 vCPU-minutes."]}}